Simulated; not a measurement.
{"material": "amorphous Si₆₄Al₃₆ oxide", "family": "silicate glasses and oxynitrides", "design": {"base": "Si", "second": "Al", "second_percent": 36, "third": null, "third_percent": 0, "fourth": null, "fourth_percent": 0, "nitrogen": 0}, "nominal_atomic_percent": {"Al": 12.77, "O": 64.54, "Si": 22.7}, "method": "One cell of this glass, which learned potentials quenched from the melt and DFT then relaxed. One cell's values scatter about the glass's. Springs kept the hot anions from pairing. So fast a quench leaves more disorder than a real glass has, and the composition may really crystallise or unmix. VASP then calculated the cells in r²SCAN+rVV10 at one k-point, without spin. A learned potential proposes how the ions follow a strain or a field, and directions in which it slides are pinned. That can leave one cell's modulus a fifth too high. The moduli are Voigt's averages, an upper bound. Neighbours are counted within 1.32 times the cation's usual distance to its three nearest anions, and their means are over the cations. The mean bond length averages each kind of bond's median. The formation energy is from the elements' crystals and molecules, with no correction. The electrons' responses are plain r²SCAN's. The spectrum is of independent electrons on a finer mesh, with the empty bands raised by HSE06's shift. Tauc's line is fitted where α is 30,000 to 200,000 per cm, and no gap is given where it ends well below the cells' lowest transitions. The index is at 633 nm, from ε∞ in a finite field, with that spectrum's dispersion.", "check_against_measurements": {"summary": "Against measurements on dense films and bulk glasses of oxides and oxynitrides, this method's mean error, and its root-mean-square error in a change, were: density 1% low and 5% (45 cases); Young's modulus 18% low and 21% (29 cases); index 1% high and 3% (34 cases); dielectric constant κ 3% low and 37% (76 cases); Tauc gap 13% low and 23% (31 cases, and 1 with no value). Over amorphous materials of all sorts, they were 1% high and 2% for 50 bond lengths, and 1% high and 13% for 53 coordination numbers. No formation energy or thermal conductivity was compared.", "properties": {"density": {"bar": "met", "least_change_taken_as_resolved": "12%"}, "Young's modulus": {"bar": "missed, with an error in a change of 21% (23% among films), against a bar of 11% and 64% for predicting no change", "least_change_taken_as_resolved": "26%"}, "refractive index": {"bar": "missed, with an error in a change of 4.1% among films, against a bar of 3.5% and 19% for predicting no change", "least_change_taken_as_resolved": "7%"}, "dielectric constant κ": {"bar": "missed, with an error in a change of 37% (45% among films), against a bar of 15% and 90% for predicting no change", "least_change_taken_as_resolved": "57%"}, "Tauc gap": {"bar": "missed, with an error in a change of 23%, against a bar of 9% and 39% for predicting no change", "least_change_taken_as_resolved": "26%"}, "mean bond length": {"bar": "missed, with an error in a change of 2.7% among films, against a bar of 2% and 22% for predicting no change", "least_change_taken_as_resolved": "4%"}, "mean coordination number": {"bar": "missed, with an error in a change of 13% (15% among films), against a bar of 10% and 69% for predicting no change", "least_change_taken_as_resolved": "17%"}}}, "atoms_in_the_cell": {"Al": 12, "O": 64, "Si": 23}, "density_g_per_cm3": 2.449, "youngs_modulus_gpa": 85.589, "mean_coordination": 4.057, "mean_bond_length_angstrom": 1.68, "formation_energy_ev_per_atom": -3.005, "bulk_modulus_gpa": 57.186, "shear_modulus_gpa": 34.221, "failures": [], "structure_from_the_learned_potential": {"cubic_cell_side_angstrom": 11.069, "positions_angstrom": {"Al": [[8.769, 2.898, 5.476], [6.854, 0.959, 5.744], [4.979, 10.715, 10.981], [2.121, 1.341, 1.129], [0.464, 10.693, 3.588], [3.026, 5.942, 4.419], [7.437, 9.399, 1.434], [5.132, 7.406, 5.516], [7.885, 8.797, 4.663], [10.869, 0.751, 6.803], [5.495, 7.721, 0.687], [6.335, 3.855, 7.436]], "O": [[8.107, 10.484, 8.746], [7.817, 7.027, 4.379], [0.866, 9.001, 3.642], [2.192, 3.598, 7.458], [9.81, 7.357, 10.419], [7.404, 7.72, 0.749], [8.331, 5.377, 0.15], [7.684, 10.284, 6.067], [10.441, 10.576, 9.942], [3.407, 5.193, 9.422], [3.297, 7.442, 5.53], [7.272, 5.34, 7.397], [7.248, 7.029, 9.416], [7.837, 1.153, 1.888], [3.944, 10.338, 5.708], [10.885, 5.238, 0.499], [10.111, 0.323, 2.979], [5.706, 9.495, 1.007], [4.362, 3.206, 0.086], [5.396, 6.747, 2.08], [6.929, 3.117, 0.388], [5.903, 8.803, 4.715], [2.482, 2.827, 1.844], [4.525, 4.277, 2.56], [2.983, 8.631, 7.875], [3.487, 1.866, 5.87], [5.744, 1.063, 10.49], [9.352, 3.229, 1.32], [5.887, 0.413, 4.35], [5.702, 7.341, 7.126], [2.855, 5.255, 0.844], [4.094, 9.892, 3.208], [0.196, 7.619, 1.49], [1.113, 1.281, 10.852], [5.932, 3.283, 8.996], [7.17, 2.74, 6.3], [4.86, 5.995, 4.429], [4.496, 9.732, 9.68], [8.949, 4.505, 4.891], [8.729, 1.458, 10.456], [9.644, 8.833, 4.909], [10.044, 2.106, 6.28], [2.477, 8.738, 1.637], [0.692, 0.937, 8.223], [2.683, 4.325, 4.929], [10.072, 10.02, 7.136], [8.202, 8.074, 7.313], [8.228, 1.373, 4.491], [3.254, 0.224, 7.976], [1.993, 6.619, 3.248], [6.963, 4.843, 3.263], [9.332, 5.637, 2.586], [5.647, 0.828, 7.024], [4.205, 7.249, 10.738], [1.849, 10.096, 9.733], [3.533, 0.114, 0.918], [0.841, 8.2, 6.364], [8.395, 10.104, 0.277], [7.891, 9.918, 3.12], [2.203, 6.166, 7.362], [1.511, 6.867, 10.358], [4.396, 4.34, 6.961], [0.464, 10.779, 5.4], [1.795, 0.169, 2.539]], "Si": [[0.773, 0.254, 9.664], [3.0, 6.217, 10.631], [5.524, 5.465, 2.989], [5.731, 2.666, 10.449], [2.298, 7.683, 6.821], [8.902, 10.946, 10.122], [4.126, 0.573, 6.689], [1.364, 7.913, 2.56], [3.012, 10.168, 2.1], [10.854, 9.275, 5.806], [8.439, 9.691, 7.39], [8.217, 2.228, 0.725], [9.472, 4.832, 1.189], [3.145, 3.392, 6.13], [3.173, 9.916, 8.837], [8.258, 6.887, 10.67], [3.557, 3.878, 1.317], [0.102, 6.79, 0.107], [4.998, 10.188, 4.488], [7.103, 6.889, 7.786], [8.314, 5.561, 3.87], [3.036, 4.902, 7.931], [8.534, 0.468, 3.166]]}}, "structure_relaxed_by_dft": {"cubic_cell_side_angstrom": 11.057, "positions_angstrom": {"Al": [[8.742, 2.896, 5.49], [6.842, 0.96, 5.733], [4.987, 10.704, 10.971], [2.133, 1.34, 1.125], [0.468, 10.69, 3.575], [3.027, 5.933, 4.408], [7.427, 9.396, 1.435], [5.131, 7.396, 5.506], [7.871, 8.796, 4.652], [10.851, 0.733, 6.8], [5.493, 7.71, 0.693], [6.306, 3.859, 7.42]], "O": [[8.102, 10.502, 8.722], [7.8, 7.02, 4.402], [0.869, 8.998, 3.636], [2.187, 3.583, 7.434], [9.801, 7.351, 10.397], [7.401, 7.719, 0.758], [8.323, 5.377, 0.169], [7.674, 10.267, 6.042], [10.427, 10.574, 9.936], [3.396, 5.174, 9.415], [3.298, 7.432, 5.515], [7.249, 5.338, 7.384], [7.234, 7.016, 9.414], [7.818, 1.167, 1.89], [3.934, 10.313, 5.706], [10.881, 5.236, 0.505], [10.098, 0.326, 2.974], [5.698, 9.484, 1.016], [4.339, 3.187, 0.078], [5.394, 6.739, 2.086], [6.909, 3.133, 0.389], [5.896, 8.794, 4.702], [2.481, 2.819, 1.859], [4.547, 4.255, 2.546], [2.984, 8.617, 7.868], [3.497, 1.852, 5.862], [5.756, 1.062, 10.483], [9.336, 3.236, 1.339], [5.868, 0.421, 4.343], [5.683, 7.346, 7.124], [2.861, 5.253, 0.851], [4.078, 9.882, 3.202], [0.189, 7.622, 1.486], [1.128, 1.288, 10.831], [5.916, 3.282, 8.979], [7.131, 2.745, 6.279], [4.862, 5.981, 4.428], [4.506, 9.716, 9.672], [8.95, 4.499, 4.906], [8.719, 1.478, 10.447], [9.63, 8.824, 4.891], [9.977, 2.075, 6.327], [2.477, 8.721, 1.62], [0.706, 0.915, 8.205], [2.699, 4.309, 4.905], [10.061, 10.008, 7.116], [8.185, 8.071, 7.32], [8.214, 1.376, 4.492], [3.255, 0.221, 7.982], [1.996, 6.612, 3.24], [6.972, 4.833, 3.265], [9.336, 5.649, 2.602], [5.651, 0.8, 7.022], [4.218, 7.233, 10.716], [1.848, 10.07, 9.733], [3.536, 0.112, 0.903], [0.843, 8.191, 6.35], [8.364, 10.107, 0.265], [7.877, 9.921, 3.114], [2.206, 6.154, 7.345], [1.516, 6.864, 10.347], [4.395, 4.326, 6.955], [0.465, 10.776, 5.386], [1.791, 0.166, 2.519]], "Si": [[0.779, 0.251, 9.656], [3.003, 6.21, 10.62], [5.529, 5.45, 2.989], [5.718, 2.667, 10.434], [2.3, 7.673, 6.808], [8.887, 10.953, 10.105], [4.126, 0.558, 6.691], [1.365, 7.905, 2.552], [3.007, 10.153, 2.083], [10.847, 9.263, 5.783], [8.426, 9.687, 7.375], [8.199, 2.245, 0.729], [9.471, 4.837, 1.206], [3.152, 3.381, 6.112], [3.174, 9.894, 8.837], [8.25, 6.883, 10.665], [3.554, 3.867, 1.32], [0.105, 6.788, 0.102], [4.985, 10.176, 4.478], [7.086, 6.886, 7.784], [8.316, 5.56, 3.884], [3.027, 4.888, 7.923], [8.521, 0.477, 3.163]]}}, "run_times": ["melt and quench on the learned potential PET-MAD-S 1.6 (with VASP's single points, to correct its pressure), 4 runs (96 to 104 atoms): 6,552 to 7,646 s each on 4 vCPUs (AMD EPYC).", "r²SCAN+rVV10 relaxation in VASP, 6 runs (96 to 104 atoms): 175 to 389 s each on 16 vCPUs (AMD EPYC, Intel Xeon).", "r²SCAN response to a field in VASP, 4 runs (96 to 104 atoms): 804 to 1,397 s each on 16 vCPUs (AMD EPYC, Intel Xeon).", "r²SCAN response to a field in VASP (again, by damped steps, as the Born charges had missed their sum rule), 3 runs (96 to 104 atoms): 1,145 to 2,626 s each on 16 vCPUs (AMD EPYC).", "r²SCAN+rVV10 force constants in VASP, 4 runs (96 to 104 atoms): 423 to 732 s each on 16 vCPUs (AMD EPYC, Intel Xeon).", "r²SCAN+rVV10 elastic constants in VASP, 6 runs (96 to 104 atoms): 600 to 1,135 s each on 16 vCPUs (AMD EPYC, Intel Xeon).", "HSE06 levels in VASP, 4 runs (96 to 104 atoms): 95 to 136 s each on 16 vCPUs (AMD EPYC).", "r²SCAN optical spectrum in VASP, 4 runs (96 to 104 atoms): 308 to 836 s each on 16 vCPUs (AMD EPYC).", "melt and quench on the learned potential PET-MAD-S 1.6, 2 runs (99 atoms): 3,842 to 4,016 s each on 4 vCPUs (AMD EPYC, Intel Xeon)."]}